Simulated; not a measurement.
{"formula": "Na4Ag2BiAs", "space_group": "Amm2", "property": "relaxed structure and formation energy", "method": {"name": "r²SCAN", "program": "dft", "known_error": "On compounds other than oxides and halides in our tests, it missed measured formation enthalpies by 0.06 eV per atom and volumes by 1.6% on average. Its competing phases and elements may have used any of our builds. Put on one zero, their energies agreed within 0.13 meV per atom in nine of ten, but about one magnetic run in fifty ended in another state."}, "notes": ["A learned potential took the relaxation's first steps, and DFT finished it. No distortion of lower symmetry was looked for, except any that an order of spins or orbitals brings, so the crystal may be unstable against one.", "The values with spin–orbit coupling rest on a further run, with no atom moved. All the others leave it out.", "The hull is built from a list of measured and predicted phases of these elements, in the same method. Most of those were relaxed by a learned potential and then loosely by DFT, which in a few left the potential's cell as it was.", "In our tests the cohesive energies of 22 transition metals missed by 0.4 eV per atom on average, and a compound carries its elements' errors in proportion.", "Without spin–orbit coupling, which lowers free atoms of Tl, Pb, Bi and Po, the cohesive energy is too high.", "A label such as Na1 counts that element's sites, in the structure's order.", "Our list of phases has no other structure of this formula, so none was compared.", "With spin–orbit coupling a gap in r²SCAN is usually too narrow, so it needn't be nearer the real one than the gap without."], "values": {"formation_energy_eV_per_atom": -0.409, "energy_above_hull_meV_per_atom": 10, "cohesive_energy_eV_per_atom": 2.31, "band_gap_eV": 0.88, "gap_is_direct": false, "least_direct_gap_eV": 0.94, "density_g_per_cm3": 4.9, "volume_Å3_per_atom": 25.07, "magnetic_order": "none", "formation_energy_with_spin_orbit_eV_per_atom": -0.401, "band_gap_with_spin_orbit_eV": 0.7, "least_direct_gap_with_spin_orbit_eV": 0.78, "dimensions_of_bonding": 3, "is_polar": true, "nearest_neighbours_Å": {"Ag–As": 2.55, "Ag–Bi": 2.78, "Na–As": 3.11, "Na–Na": 3.13}, "neighbours": {"Na1": "5 Na (1 at 3.13, 2 at 3.51 and 2 at 3.65 Å), 2 Bi at 3.16 and 3.24 Å, 2 As at 3.27 Å and 4 Ag (2 at 3.30 and 2 at 3.58 Å)", "Na2": "2 As at 3.11 and 3.17 Å, 2 Ag at 3.34 Å, 2 Bi at 3.35 Å and 5 Na (1 at 3.36, 2 at 3.51 and 2 at 3.65 Å)", "Ag": "1 As at 2.55 Å, 1 Bi at 2.78 Å, 2 Ag at 2.83 and 2.85 Å and 8 Na at 3.30 to 3.67 Å", "Bi": "2 Ag at 2.78 Å (62° apart) and 8 Na (2 at 3.16, 2 at 3.24 and 4 at 3.35 Å)", "As": "2 Ag at 2.55 Å (67° apart) and 8 Na (2 at 3.11, 2 at 3.17 and 4 at 3.27 Å)"}, "lowest_mixture_of_other_formulas": [{"formula": "Na2AgAs", "space_group": "Cmcm", "share_of_atoms": 0.5, "formation_energy_eV_per_atom": -0.473, "structure_is_from": "the Materials Project"}, {"formula": "Na2AgBi", "space_group": "Cmcm", "share_of_atoms": 0.5, "formation_energy_eV_per_atom": -0.365, "structure_is_by_analogy": true}], "energy_above_that_mixture_meV_per_atom": 10}, "structure": {"cell": {"a": 5.679, "b": 9.107, "c": 7.757}, "sites": [["Na", "4d", 0, 0.1721, 0], ["Na", "4e", 0.5, 0.1844, 0.2951], ["Ag", "4c", 0.2512, 0, 0.6744], ["Bi", "2a", 0, 0, 0.3662], ["As", "2b", 0.5, 0, 0.9481]], "relaxed_in": "r²SCAN", "before_relaxation": {"source": "a calculated one from the Open Quantum Materials Database", "space_group": "Amm2", "cell": {"a": 5.713, "b": 9.086, "c": 7.703}, "sites": [["Na", "4d", 0, 0.1734, 0], ["Na", "4e", 0.5, 0.1851, 0.3023], ["Ag", "4c", 0.2515, 0, 0.6763], ["Bi", "2a", 0, 0, 0.3637], ["As", "2b", 0.5, 0, 0.9553]]}}, "notes_on_the_results": {"notes": ["The formation energy is relative to bcc Na, fcc Ag, rhombohedral Bi and black As (not its usual form).", "No moments survive from a start with parallel spins.", "The band gap is indirect, from the zone-boundary point k = (0, 1, 0) to a point near k = (0, 0.09, 0). The least direct gap lies at the zone-boundary point k = (0, 1, 0). Here k is in the reciprocal axes of the conventional cell.", "Spin–orbit coupling changes the gap by at most a third, and on average narrows the direct gaps by under a third of the least one, so the bands are taken not to be inverted by it.", "At its size, the gap in r²SCAN is typically 20 to 40% too narrow, by our tests, and can be under half the real one."]}, "run_times": {"relaxation_and_ground_state": ["The learned potential PET-MAD, first guess at the structure, which DFT may not use (8 atoms): 12 s on 4 vCPUs (AMD EPYC).", "r²SCAN single point, 4 runs (8 atoms): from 12 s (72 k-points) to 28 s (200 k-points) on 4 vCPUs (Intel Xeon), summing to 78 s.", "r²SCAN relaxation (8 atoms, 96 k-points, 5 steps): 26 s on 4 vCPUs (Intel Xeon).", "r²SCAN single point with band energies, 3 runs (8 atoms, 120 k-points): from 12 s (bands at 10 k-points) to 42 s (bands at 44 k-points) on 4 vCPUs (Intel Xeon), summing to 84 s.", "r²SCAN+SOC single point with band energies, 2 runs (8 atoms, 72 k-points): 6 s (bands at 12 k-points) and 9 s (with a search for the band edges over many further k-points) on 16 vCPUs (AMD EPYC).", "Together these used 17 vCPU-minutes."]}}